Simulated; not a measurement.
{"formula": "Au2SbAs", "space_group": "R-3m", "property": "band gap", "method": {"name": "HSE06, without phonons or spin–orbit coupling, but for the values that name the coupling", "program": "dft", "known_error": "In our tests HSE06 closed several narrow gaps, of up to 0.3 eV, and an optical one of 0.75 eV. A zero can also be false where the real crystal has a lower symmetry."}, "structure": {"cell": {"a": 3.946, "c": 18.901}, "sites": [["Au", "6c", 0, 0, 0.2434], ["Sb", "3a", 0, 0, 0], ["As", "3b", 0, 0, 0.5]], "relaxed_in": "r²SCAN", "starting_structure": "a calculated one from the Alexandria database"}, "values": {"band_gap_eV": 0.0, "band_gap_with_spin_orbit_eV": 0.0}, "ground_state": {"method": "r²SCAN", "program": "dft", "energy_above_hull_meV_per_atom": 113, "band_gap_eV": 0.0, "band_gap_with_spin_orbit_eV": 0.0, "magnetic_order": "none"}, "notes_on_the_results": {"notes": ["When HSE06 is made self-consistent with spin–orbit coupling, there is still no gap.", "The remaining notes are on the crystal's structure and ground state.", "The crystal's relaxation began in space group C2/m with 4 atoms in the primitive cell, and ended within 0.03 Å of the higher symmetry of space group R-3m."]}, "run_times": {"this_property": ["HSE06 single point with band energies (4 atoms, 196 k-points, bands at 8 k-points): 16 s on 16 vCPUs (AMD EPYC).", "r²SCAN+SOC single point with band energies (4 atoms, 300 k-points, with a search for the band edges over many further k-points): 13 s on 16 vCPUs (AMD EPYC).", "HSE06+SOC single point with band energies (4 atoms, 196 k-points, bands at 1 k-point): 62 s on 16 vCPUs (AMD EPYC).", "Together these used 24 vCPU-minutes."]}}